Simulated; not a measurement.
{"fragment": "CH3CCCHCCHCH", "formula": "C7H6", "face": "CoSi₂(110)", "about": "Part of a network of reactions for the thermal atomic layer deposition of CoSi2 on itself. The slab was cut from the crystal at rev-vdW-DF2's lattice (a = 5.349 Å), and is 7.6 Å thick, with its lowest 60% of atoms held and Co and Si outermost. In rev-vdW-DF2 its surface energy is 16% above that of the lowest face that was tried, (111), at chemical potentials midway between those of the film's equilibria with its two neighbouring solids. In rev-vdW-DF2's tests of this slab with Cl, CO and an adatom, a finer k-mesh than the energies' moved an energy of adsorption by up to 0.03 eV (1.8%), a wider cell (where the site was the same) by 0.02 eV (1.3%), and more held layers by 0.03 eV (1.8%), where the percentages are of those energies' mean size.", "method": "Plane-wave PAW DFT. rev-vdW-DF2 made the structures and vibrations, from starts that learned potentials proposed, and r²SCAN+rVV10, optB88-vdW and RPBE are single points on those structures. optB88-vdW is close kin to rev-vdW-DF2, so their agreement shows little, and RPBE has no dispersion, so it binds large fragments too weakly. A star marks what is adsorbed. Each fragment is alone in its cell on a clean face, where a film that grows is crowded and rough. Energies are electronic, with no zero-point energy unless they say so. The slab is Co30Si60, with its lowest 54 atoms held, in a cell of 1.21 nm² by 25 Å, with a dipole correction. Its k-mesh is 2×2 shifted for structures and 3×3 shifted for energies, which are extrapolated from a Gaussian smearing of 0.2 eV. Each energy had a search for lower electronic states. rev-vdW-DF2's also tested for a magnet, and the other methods have spin only where it found one. Free molecules and solids were relaxed in rev-vdW-DF2 too, in cells and meshes of their own, and each method has one cutoff for them and the slab. Atoms count as bonded within 1.22 times the sum of their covalent radii plus 0.1 Å, and hollows of different stacking aren't told apart. Wavenumbers are with the slab held still, so by the reduced mass the stretch of a bond to one of its atoms is too low, by up to about half where that atom is much the lighter.", "search": "The learned potential PET-MAD relaxed 112 starts, which were made by docking it at random sites. It then tried 96 changes to the lowest. Another learned potential relaxed 144 more starts. DFT relaxed 5 of the proposed structures.", "known_errors": ["Against 9 binding energies of H, O and small molecules on Ru, Rh and Ir, derived from measurements, the mean absolute error was 0.33 eV (29% of the mean size) in rev-vdW-DF2, 0.49 (43%) in r²SCAN+rVV10, 0.33 (29%) in optB88-vdW and 0.29 (25%) in RPBE. In rev-vdW-DF2, all of them were too strong. RPBE's error is mostly that of NH₃ and two alkanes, which it binds too weakly or not at all. In rev-vdW-DF2, 7 differences between them of over 0.2 eV (0.61 on average) were 25% off, and 100% had the right sign. So rev-vdW-DF2 missed our pass mark (0.2 eV and 25%, with differences under 50% off and 85% right in sign). Trends between faces are barely tested. No measured case had a halogen, a precursor or a large ligand, or was on Mo or a compound.", "A random 75 early fragments were searched again, about three times as hard and from another seed. In rev-vdW-DF2 that found a state over 0.1 eV lower (3% of a mean formation energy) in 6 of them, by at most 0.8 eV. The larger ones among them had had about 50 to 65 starts on PET-MAD, where later ones have 112."], "first_starts_that_became_something_else_on_PET-MAD": {"cyclo[C(CH3)CCHCCHCH]*": 2, "CH3CCCHC(CH)CH*": 1, "cyclo[C(CH3)C(CHCH)CHC]*": 1, "CH3CCCCCHCH* + H*": 1, "others": 5}, "formation_energy_eV": {"reaction": "7 CH4(g) → CH3CCCHCCHCH* + 11 H2(g)", "rev-vdW-DF2": 7.01, "r²SCAN+rVV10": 7.66, "optB88-vdW": 7.0, "RPBE": 9.16, "range": "2.16 eV, 28% of their mean size (0.66 eV without RPBE)", "signs": "agree"}, "in_rev-vdW-DF2": {"bonded": "C to 1 Co and 1 Si (×3); C to 1 Co (×2)", "bonds_to_the_slab_Å": {"C1–Si(s)": [1.87], "C1–Co(s)": [2.08], "C3–Co(s)": [2.1], "C5–Si(s)": [1.89], "C5–Co(s)": [2.26], "C8–Si(s)": [1.92], "C8–Co(s)": [2.32], "C9–Co(s)": [1.81]}, "own_bonds_Å": {"C1–C3": 1.42, "C3–C5": 1.44, "C5–C6": 1.42, "C6–C8": 1.4, "C8–C9": 1.41, "C9–C10": 1.47}, "bader_charge_e": -2.25, "bader_charges_e": {"C1": -0.81, "C3": -0.09, "C5": -0.71, "C6": -0.01, "C8": -0.65, "C9": -0.21, "C10": 0.03}, "work_function_eV": {"clean": 5.09, "with_it": 4.31}, "d_band_centre_of_the_bonded_atoms_when_clean_eV": -1.17, "largest_move_of_a_slab_atom_Å": 0.34, "wavenumbers_cm-1": "51 114 131 156 205 271 317 377 398 402 437 453 511 530 633 703 784 818 898 911 938 1039 1047 1172 1181 1212 1255 1323 1332 1378 1392 1400 1424 2904 2954 2977 3005 3009 3046", "poses_and_their_eV_above_it_on_the_structures_mesh": [["C to 1 Co and 1 Si (×3); C to 1 Co (×2)", 0.0], ["C to 1 Co and 1 Si (×3); C to 1 Co; C to 1 Si", 0.08], ["C to 1 Co and 1 Si (×4); C to 1 Co", 0.11], ["C to 1 Si (×2); C to 1 Co and 1 Si (×2); C to 1 Co", 0.31], ["C to 1 Co and 1 Si; C to 1 Co (×2); C to 1 Si (×2)", 0.6]], "structure_Å": "C1 0.00 0.00 1.51; H2 -0.98 0.10 1.98; C3 1.09 0.67 2.12; H4 0.91 1.26 3.03; C5 2.41 0.69 1.54; C6 3.45 1.46 2.12; H7 3.21 2.08 3.00; C8 4.74 1.56 1.58; C9 5.68 2.56 1.91; C10 6.13 3.04 3.23; H11 7.05 2.48 3.50; H12 6.39 4.11 3.22; H13 5.38 2.82 4.02; Co(s) 0.76 1.39 0.17; Si(s) 0.28 -1.10 0.02; Si(s) 2.66 -0.29 -0.04; Co(s) 5.85 3.02 0.16; Si(s) 5.29 0.61 0.00"}, "run_times": ["a search for a fragment's poses with the learned potential PET-MAD (103 atoms): 1,179 s on 16 vCPUs (Intel Xeon).", "relaxations with a learned potential, and not DFT (103 atoms): 33 s on one shared H100.", "rev-vdW-DF2 relaxation of a slab, 6 runs (90 to 103 atoms): 25 to 562 s each on 16 vCPUs (AMD EPYC, Intel Xeon).", "rev-vdW-DF2 single point on a slab, with a search for lower electronic states, 4 runs (90 to 103 atoms): 59 to 913 s each on 16 vCPUs (AMD EPYC, Intel Xeon).", "r²SCAN+rVV10 single point on a slab, with a search for lower electronic states, 2 runs (90 to 103 atoms): 132 to 147 s each on 16 vCPUs (AMD EPYC).", "optB88-vdW single point on a slab, with a search for lower electronic states, 2 runs (90 to 103 atoms): 66 to 154 s each on 16 vCPUs (AMD EPYC, Intel Xeon).", "RPBE single point on a slab, with a search for lower electronic states, 2 runs (90 to 103 atoms): 38 to 81 s each on 16 vCPUs (AMD EPYC, Intel Xeon).", "rev-vdW-DF2 force constants of an adsorbate by finite differences in the DFT code, 3 runs (103 atoms): 320 to 1,488 s each on 16 vCPUs (AMD EPYC, Intel Xeon)."]}